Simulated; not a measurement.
{"formula": "Th2N2Se", "space_group": "P-3m1", "property": "Bader charges", "method": {"name": "r²SCAN, with Bader's analysis of the density", "program": "our DFT code", "known_error": "In our tests on over 100 crystals, our DFT code's and VASP's mean charges of an element differed by 0.01 e in the median, and by about 0.3 e at most, in perchlorates, where our DFT code's match a calculation with all the electrons."}, "notes": ["A Bader charge is not an oxidation state: in a salt it's usually smaller, and in an alloy it also counts how the atoms share the space.", "Our own script averages the atoms' charges, and gives any maximum of the density on a bond between two like atoms of a non-metal or metalloid to those atoms.", "The values leave out spin–orbit coupling.", "The remaining notes are on the crystal's structure and ground state.", "The gap in r²SCAN is typically 20 to 30% too narrow, by our tests."], "caution": "The crystal's structure or ground state is in some doubt; see the notes after the results.", "values": {"mean_charges_e": {"Th": 2.4, "N": -1.76, "Se": -1.29}, "mean_basin_volumes_Å3": {"Th": 20.0, "N": 15.6, "Se": 30.6}}, "structure": {"cell": {"a": 4.04, "c": 7.194}, "sites": [["Th", "2d", "1/3", "2/3", 0.2966], ["N", "2d", "1/3", "2/3", 0.6259], ["Se", "1a", 0, 0, 0]], "relaxed_in": "r²SCAN", "starting_structure": "a calculated one from the Materials Project"}, "ground_state": {"method": "r²SCAN", "program": "our DFT code", "energy_above_hull_meV_per_atom": 0, "magnetic_order": "none"}, "notes_on_the_results": {"notes": ["The remaining notes are on the crystal's structure and ground state.", "Learned potentials relaxed some other structures of this formula and put them higher, and DFT didn't calculate them, so one may still be lower."]}, "run_times": {"this_property": ["Our DFT code, r²SCAN single point with Bader charges (5 atoms, 450 k-points): 8 s on 4 vCPUs (AMD EPYC)."]}}